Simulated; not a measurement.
{"formula": "TiNi", "space_group": "P-3", "property": "optical response and colour of a metal", "method": {"name": "r²SCAN", "program": "dft", "known_error": "In our tests on 21 metals, its reflectance near 633 nm missed the measured one by 4 percentage points in the median, but by 19 to 28 in copper, TiN and AuAl₂, and in an earlier test by 38 in VN."}, "notes": ["The spectrum is that of independent particles, without local fields or spin–orbit coupling. The free electrons' damping isn't calculated, but taken as 0.1 eV. The transitions between bands are smeared by 0.1 eV, and their lifetimes, which would smooth peaks and dips, are left out.", "A reflectance is a flat surface's at normal incidence, and the colour is that of its mirror reflection in daylight. They and ε are means over polarisations. The film is free-standing and has that mean ε, and the sunlight is AM1.5G. The sphere is far smaller than the wavelength, and a value for a range is a mean over photon energy. The dip is the lowest clear local minimum from 390 to 750 nm, and its place is only rough.", "These are the figures of the magnetic order that is given, and can change much with that order. The plasma energy and colour can be far off if the moments are false.", "The lowest plasmon is taken as the first energy at which ε₁ rises through zero with an ε₂ under 2, or under 5 if that zero is sharp. The strongest peak of energy loss can lie far higher. Over 8 eV ε₁ often grazes zero, so the plasmon can be many eV wide, and another zero could have counted. Its energy hasn't been tested against measurement.", "The remaining notes are on the crystal's structure and ground state.", "A real form can lie above another if it is made at high pressure or temperature. DFT can also misrank two forms, as r²SCAN puts rutile above anatase, and hcp Co above bcc."], "caution": "The crystal's structure or ground state is in some doubt; see the notes after the results.", "values": {"unscreened_plasma_energy_of_free_electrons_eV": 2.1, "polarisation_of_plasmon_and_onset": "none, as they are those of the mean ε", "lowest_plasmon_eV": 14.77, "interband_onset_eV": null, "reflectance_percent": {"450 nm": 50, "550 nm": 44, "633 nm": 47, "650 nm": 48}, "permittivity_at_633_nm": {"ε1": 1.8, "ε2": 15}, "dip_in_reflectance": {"wavelength_nm": 560, "reflectance_percent": 43}, "interband_ε2": {"0.5 eV": 105, "0.75 eV": 70, "1 eV": 46, "1.25 eV": 30, "1.5 eV": 19, "2 eV": 15, "3 eV": 22, "5 eV": 12}, "colour_CIELAB": {"L*": 73, "a*": 3, "b*": -6, "C*": 7}, "sunlight_absorbed_by_an_opaque_piece_percent": 42, "daylight_through_a_10_nm_film_percent": 29, "width_of_hyperbolic_range_eV": 0.0, "absorption_of_a_small_sphere_in_water_um2_per_um3": {"400 to 700 nm": 12, "700 to 1350 nm": 5.9}, "mean_interband_ε2_from_800_to_2500_nm": 50}, "structure": {"cell": {"a": 7.222, "c": 5.313}, "sites": [["Ti", "1a", 0, 0, 0], ["Ti", "2d", "1/3", "2/3", 0.0513], ["Ti", "6g", 0.0145, 0.3464, 0.3489], ["Ni", "1b", 0, 0, 0.5], ["Ni", "2d", "1/3", "2/3", 0.5994], ["Ni", "6g", 0.0299, 0.3399, 0.8638]], "relaxed_in": "r²SCAN", "starting_structure": "a measured one from the Crystallography Open Database"}, "ground_state": {"method": "r²SCAN", "program": "dft", "energy_above_hull_meV_per_atom": 34, "magnetic_order": "antiferromagnetic", "kind_of_order_is_decided_in_this_method": false}, "notes_on_the_results": {"notes": ["The DFT code found the electrons' ground state again for the spectrum, with its own PAW datasets, at the structure that an earlier build had relaxed. The spectrum's ε₁ includes, at each photon energy, the part from the empty bands above those that are summed, and from the atoms' cores where their datasets allow that.", "The free electrons' plasma energy is 2.10 eV (2.1 across c and 2.2 along c). The mean ε₁ first rises through zero at 1.80 eV, but with an ε₂ of 16 that is too damped to count as a plasmon. The lowest zero that is sharp, or has little loss, is the plasmon at 14.77 eV.", "Up to 8 eV, the mean ε₂ of the transitions between bands has a local peak of 22 at 2.9 eV. It is already over 1 at 0.3 eV, the lowest energy that is looked at, so no onset is given. A clear window, in which it stays under 1 just above the plasmon, is looked for only where the plasmon lies under 5 eV.", "At 633 nm, depending on the polarisation, it reflects 49% across c and 44% along c, a contrast of 5 points.", "Between 0.5 and 5 eV, a small sphere of it in water absorbs with its most prominent peak at 2.04 eV, where its cross-section for each volume is 12 μm² per μm³ and ε is 2.0 + 15i for the polarisation that absorbs most. By 5 eV that cross-section has risen further, to 39. The sphere's plasmon needs ε₁ near −3.5 and a small ε₂.", "From 1.66 eV to 1.89 eV, ε₁ is negative for one polarisation and positive for another. But to count as hyperbolic it has to be larger in size than ε₂ in both, and no such range is 0.05 eV wide. Within that stretch it comes nearest at 1.75 eV, where ε is −1.8 + 17i across c and 1.5 + 15i along c.", "The remaining notes are on the crystal's structure and ground state.", "The crystal lies 34 meV per atom above another structure of this formula, one from the Materials Project in space group P2_1/m.", "The magnetic order is undecided, since the lowest states are too close to rank with confidence. DFT often gives a metal weak moments that the real one lacks, so this one's may not be real."]}, "run_times": {"this_property": ["r²SCAN single point with independent-particle optics (36 atoms, 192 k-points, 331 empty bands, k·p interpolation between the k-points, spin-polarised): 15 min on 16 vCPUs (Intel Xeon)."]}}